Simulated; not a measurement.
{"step": "Al(N(CH3)2)(EtCp)* → Al(EtCp)* + N(CH3)2*", "abbreviations": {"EtCp": "ethylcyclopentadienyl, C7H9"}, "face": "Ni₂Al₃(10-11)", "about": "Part of a network of reactions for the thermal atomic layer deposition of Ni2Al3 on itself. The slab was cut from the crystal at rev-vdW-DF2's lattice (a = 4.023, c = 4.895 Å), and is 8.5 Å thick, with its lowest 56% of atoms held and Al outermost. In rev-vdW-DF2 it had the lowest surface energy of 27 endings of 9 low-index faces that aren't polar, each in its smallest cell, at chemical potentials midway between those of the film's equilibria with its two neighbouring solids. In rev-vdW-DF2's tests of this slab with Cl, CO and an adatom, a finer k-mesh than the energies' moved an energy of adsorption by up to 0.01 eV (0.9%), a wider cell (where the site was the same) by 0.01 eV (0.9%), and more held layers by 0.04 eV (2.9%), where the percentages are of those energies' mean size.", "method": "Plane-wave PAW DFT in our DFT code. rev-vdW-DF2 made the structures and vibrations, from starts that learned potentials proposed, and r²SCAN+rVV10, optB88-vdW and RPBE are single points on those structures. optB88-vdW is close kin to rev-vdW-DF2, so their agreement shows little, and RPBE has no dispersion, so it binds large fragments too weakly. A star marks what is adsorbed. Each fragment is alone in its cell on a clean face, where a film that grows is crowded and rough. Energies are electronic, with no zero-point energy unless they say so. The slab is Al96Ni48, with its lowest 80 atoms held, in a cell of 1.93 nm² by 27.5 Å, with a dipole correction. Its k-mesh is 2×2 shifted for structures and 3×3 for energies, which are extrapolated from a Gaussian smearing of 0.2 eV. Each energy had a search for lower electronic states. rev-vdW-DF2's also tested for a magnet, and the other methods have spin only where it found one. Wavenumbers are with the slab held still, so by the reduced mass the stretch of a bond to one of its atoms is too low, by up to about half where that atom is much the lighter. Reactants and products are each at their lowest found, and apart, from runs that aren't among those timed here. Atoms count as bonded within 1.22 times the sum of their covalent radii plus 0.1 Å, and hollows of different stacking aren't told apart.", "search": "The learned potential PET-MAD began 18 scans and 40 guesses with the bonds half made, and refined the lowest, which it also tried at 24 other places. Another learned potential climbed from 32 copies of the lowest tops. DFT tried 3 of the lowest paths, and a lower one may exist. Moves between sites and conformers are taken to be faster than the step. One calculator jumped between all these structures, which is the likely cause of any warning on its trajectory's energy.", "known_errors": ["Against 15 barriers of small molecules on Ru, Rh, Ir and NiAl, derived from measurements (three are those of functionals that match molecular beams, one of them RPBE), the mean absolute error was 0.41 eV (46% of the mean size) in rev-vdW-DF2, 0.50 (55%) in r²SCAN+rVV10, 0.35 (39%) in optB88-vdW and 0.16 (18%) in RPBE. On average rev-vdW-DF2 put the 7 from the gas 0.56 eV (77%) too low, the 5 splittings on the surface 0.29 eV (31%) too low and the 3 recombinations 0.28 eV (22%) too high. In rev-vdW-DF2, 29 differences between them of over 0.2 eV (0.87 on average) were 58% off, and 86% had the right sign. So rev-vdW-DF2 missed our pass mark (0.2 eV and 25%, with differences under 50% off and 85% right in sign). RPBE met it. Trends between faces are barely tested. No measured case had a halogen, a precursor or a large ligand, or was on Mo or a silicide.", "In all 26 whole reactions that were checked against tabulated enthalpies (of metal halides, carbonyls and RuO₄), all four methods put the way from the gaseous precursor to the film too far uphill, by a mean 1.6 to 1.9 eV a molecule (47% to 57% of the mean size). Their spread doesn't show this error, and how it's shared among the steps is unknown.", "A random 162 steps were searched again on PET-MAD alone, about three times as hard and from another seed. In rev-vdW-DF2 its top was over 0.1 eV lower (about 14% of a typical barrier) in 24, and that much higher in 11. Only 10 of the lower ones were converged saddles that lead to the products, and those were at most 0.5 eV lower.", "As a test of the program alone, VASP made r²SCAN+rVV10 single points on the same structures for 1099 steps of smaller fragments without spin. Its barriers differed from our DFT code's by a mean 0.004 eV (0.6% of their mean size), and by at most 0.03."], "outcome": "The top is a saddle that was converged on DFT's forces, with a negative curvature along its mode. DFT relaxations from its two sides gave the structures before and after it. Those could stop at 0.05 eV/Å, so either may be a shelf and no true minimum.", "top_above_the_reactants_eV": {"rev-vdW-DF2": 0.72, "r²SCAN+rVV10": 0.78, "optB88-vdW": 0.74, "RPBE": 0.61, "range": "0.17 eV, 24% of their mean size (0.06 eV without RPBE)"}, "reaction_energy_eV": {"rev-vdW-DF2": -0.05, "r²SCAN+rVV10": 0.0, "optB88-vdW": 0.0, "RPBE": -0.68, "range": "0.68 eV, 373% of their mean size (0.05 eV without RPBE)", "signs": "too near zero to tell"}, "rates": {"about": "By transition-state theory, at kT/h over the highest in free energy of the top and the two sides, with no tunnelling, diffusion or count of equivalent paths. Where two fragments meet, a constant is per site, and is to be multiplied by both coverages. The adsorbate's atoms vibrate harmonically on a rigid slab, with imaginary modes and those under 50 cm⁻¹ raised to that, which understates the entropy of what is loosely bound.", "°C": [200, 300, 400], "forward": {"rev-vdW-DF2_zero_point_change_to_the_top_eV": -0.04, "rev-vdW-DF2_prefactor_over_the_top_at_300_°C_per_s": "1.0e+13", "log10_rate_constant_per_s": {"rev-vdW-DF2": [5.8, 7.1, 8.0], "r²SCAN+rVV10": [5.1, 6.5, 7.5], "optB88-vdW": [5.6, 6.9, 7.9], "RPBE": [6.9, 8.0, 8.8], "range": [1.8, 1.5, 1.3], "range_without_RPBE": [0.7, 0.6, 0.5]}}, "backward": {"rev-vdW-DF2_zero_point_change_to_the_top_eV": -0.1, "rev-vdW-DF2_prefactor_over_the_top_at_300_°C_per_s": "5.2e+11", "log10_rate_constant_per_s": {"rev-vdW-DF2": [4.5, 5.8, 6.7], "r²SCAN+rVV10": [4.5, 5.7, 6.6], "optB88-vdW": [4.9, 6.1, 7.0], "RPBE": [-1.0, 1.2, 2.8], "range": [5.9, 4.9, 4.2], "range_without_RPBE": [0.4, 0.4, 0.4]}}}, "in_rev-vdW-DF2": {"apart": {"Al(N(CH3)2)(EtCp)*": "Al to 4 Al; C to 1 Al (×2); N to 1 Al", "Al(EtCp)*": "Al to 4 Al", "N(CH3)2*": "N to 2 Al"}, "along_the_path": {"before": {"eV_against_the_top_on_the_structures_mesh": -0.77, "parting_Al1–N22_Å": 1.99, "bonded": "Al to 4 Al; C to 1 Al (×2); N to 1 Al"}, "top": {"eV_against_the_top_on_the_structures_mesh": 0.0, "parting_Al1–N22_Å": 2.9, "bonded": "Al to 4 Al; C to 1 Al (×2); N to 1 Al"}, "after": {"eV_against_the_top_on_the_structures_mesh": -0.42, "parting_Al1–N22_Å": 3.56, "bonded": "Al to 4 Al; C to 1 Al (×2); N to 2 Al"}}, "at_the_top": {"bonds_to_the_slab_Å": {"Al1–Al(s)": [2.6, 2.62, 2.69, 2.77], "C10–Al(s)": [2.08], "C12–Al(s)": [2.16], "N22–Al(s)": [1.91]}, "own_bonds_Å": {"C2–C6": 1.52, "C6–C9": 1.5, "C9–C10": 1.5, "Al1–C12": 2.4, "C10–C12": 1.55, "Al1–C14": 1.99, "C12–C14": 1.54, "C9–C16": 1.36, "C14–C16": 1.48, "C18–N22": 1.46, "N22–C23": 1.46}, "bader_charge_e": -2.09, "bader_charges_e": {"Al1": 0.61, "C2": 0.03, "C6": 0.04, "C9": -0.04, "C10": -0.57, "C12": -0.65, "C14": -0.57, "C16": -0.06, "C18": 0.33, "N22": -1.39, "C23": 0.31}, "work_function_eV": {"clean": 3.88, "with_it": 3.67}, "largest_move_of_a_slab_atom_Å": 0.48, "wavenumbers_cm-1": "157i 42 70 85 97 113 123 124 138 175 191 201 228 240 248 262 268 281 302 312 415 444 480 553 594 638 720 738 804 816 867 874 902 919 937 968 980 1019 1027 1049 1058 1063 1110 1110 1117 1164 1185 1206 1217 1233 1261 1335 1361 1378 1393 1400 1400 1414 1430 1442 1450 1452 1566 2812 2822 2852 2854 2887 2890 2900 2919 2937 2942 2951 2962 2998 3010 3087", "structure_Å": "Al1 0.00 0.00 1.89; C2 4.38 2.93 4.00; H3 3.57 3.54 3.57; H4 5.29 3.55 4.05; H5 4.10 2.66 5.03; C6 4.62 1.68 3.16; H7 5.48 1.10 3.56; H8 4.98 1.99 2.15; C9 3.45 0.76 3.00; C10 3.54 -0.50 2.20; H11 4.26 -1.21 2.67; C12 2.10 -1.08 2.26; H13 2.05 -2.17 2.46; C14 1.35 -0.26 3.32; H15 0.97 -0.80 4.20; C16 2.24 0.88 3.61; H17 1.96 1.71 4.26; C18 -3.17 1.65 2.82; H19 -2.86 1.02 3.68; H20 -3.72 2.52 3.22; H21 -3.89 1.05 2.23; N22 -2.03 2.06 2.01; C23 -1.10 2.81 2.84; H24 -0.76 2.22 3.72; H25 -0.21 3.11 2.27; H26 -1.58 3.73 3.24; Al(s) -1.16 -1.53 0.11; Al(s) 0.95 1.60 -0.05; Al(s) -1.80 1.34 0.25; Al(s) 1.61 -1.10 0.16; Al(s) 4.31 -0.41 0.27"}}, "notes": ["Whatever has over nine atoms other than H is in a wider cell than the rest. Each energy is taken against its own cell's clean slab."], "run_times": ["a search for a fragment's poses with the learned potential PET-MAD (170 atoms): 2,068 s on 16 vCPUs (AMD EPYC).", "a search for a step's saddles with the learned potential PET-MAD (170 atoms): 2,972 s on 16 vCPUs (AMD EPYC).", "rev-vdW-DF2 search for a saddle and its ends in our DFT code, with the learned potential PET-MAD choosing the steps, 2 runs (170 atoms): 1,017 to 5,421 s each on 16 vCPUs (Intel Xeon).", "rev-vdW-DF2 relaxation of a slab in our DFT code (144 atoms): 128 s on 16 vCPUs (Intel Xeon).", "rev-vdW-DF2 single point on a slab in our DFT code, with a search for lower electronic states, 2 runs (144 atoms): 99 to 707 s each on 16 vCPUs (AMD EPYC, Intel Xeon).", "r²SCAN+rVV10 single point on a slab in our DFT code, with a search for lower electronic states, 2 runs (144 to 170 atoms): 380 to 938 s each on 16 vCPUs (Intel Xeon).", "optB88-vdW single point on a slab in our DFT code, with a search for lower electronic states, 2 runs (144 to 170 atoms): 102 to 106 s each on 16 vCPUs (AMD EPYC).", "RPBE single point on a slab in our DFT code, with a search for lower electronic states, 2 runs (144 to 170 atoms): 74 to 76 s each on 16 vCPUs (AMD EPYC).", "searches for saddles and their ends with a learned potential, and not DFT (170 atoms): 35 s on one shared H100.", "a run of our DFT code that needed more memory (170 atoms): 589 s on 16 vCPUs (Intel Xeon).", "rev-vdW-DF2 single point on a slab in our DFT code, with a search for lower electronic states (170 atoms): 403 s on 32 vCPUs (AMD EPYC).", "rev-vdW-DF2 force constants of an adsorbate by finite differences in our DFT code, 5 runs (170 atoms): 1,498 to 3,299 s each on 16 vCPUs (Intel Xeon)."]}